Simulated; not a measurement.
{"material": "La(001) on Sn-ended SrSnO₃(010) (orthorhombic perovskite structure)", "family": "metal films on ceramics with which they would react", "design": {"metal": "La(001)", "substrate": "SrSnO3(010):Sn"}, "interface": "La(001) on Sn-ended SrSnO₃(010) (orthorhombic perovskite structure)", "metal_structure": "fcc", "model": "A clean film on a clean face, at 0 K. It is strained to a common cell with at least six of its atoms to a layer, and never to a smaller one or a multiple of that, even where the two lattices match, so it usually meets the face at many different sites. The work of adhesion is the work to part them, or twice the metal's surface energy if that is less. The contact angle follows from it by the Young–Dupré equation.", "method": "r²SCAN+rVV10 with PAW at 450 eV, in the DFT code. The learned potential PET-MAD searched for the face's reconstruction and the film's placing, and DFT relaxed the lowest that it found, with the ceramic's lower half held and the film's outer layers rigid. There is no dipole correction. Each material's crystal and surface energy, and an insulator's band edges, were calculated once beforehand, and aren't among this design's timed runs.", "check_against_measurements": {"summary": "This method failed its check. On 45 pairs that would react, changes in the work of adhesion were 1.3 J/m² from those of liquid drops, mostly read at second hand, where 0.45 was allowed and predicting none gives 0.94. Under half of the large changes had the right sign. The drops' works were divided by 0.78, for temperature. A real drop lies on the products of its reaction, while this film lies on the unreacted crystal. The angle was not scored, and the height and any barrier are unchecked.", "properties": {}}, "warnings": ["This face's ending names its highest atoms, or an ionic crystal's highest cation, which needn't make up its whole outer plane.", "A barrier below about 1 eV may be no barrier at all, since r²SCAN's Fermi level stops near its own conduction edge, which lies up to 0.8 eV below HSE06's."], "caution": "Some of these results are doubtful; see the notes after them.", "work_of_adhesion_J_per_m2": 1.68, "work_to_part_J_per_m2": 4.73, "work_to_part_before_sides_relax_J_per_m2": 11.71, "work_to_part_by_PET_MAD_J_per_m2": 4.32, "given_back_as_sides_relax_J_per_m2": {"film": 0.67, "ceramic": 6.31}, "contact_angle_degrees": 0, "metal_surface_energy_J_per_m2": 0.84, "ceramic_surface_energy_mean_of_both_faces_J_per_m2": 1.5, "first_layer_above_highest_ceramic_atom_angstrom": -1.09, "first_layer_to_nearest_ceramic_atom": {"La–Sr": {"least_angstrom": 3.87, "mean_angstrom": 4.71, "film_atoms": 9, "film_atoms_near_the_least": 4, "near_means_within_angstrom": 0.35}, "La–O": {"least_angstrom": 2.24, "mean_angstrom": 2.52, "film_atoms": 9, "film_atoms_near_the_least": 8, "near_means_within_angstrom": 0.35}, "La–Sn": {"least_angstrom": 3.16, "mean_angstrom": 3.39, "film_atoms": 9, "film_atoms_near_the_least": 7, "near_means_within_angstrom": 0.35}}, "in_the_top_angstrom_of_a_cell_of_the_bare_face": "4 O and 2 Sn", "area_angstrom2": 130.3, "film_principal_strains": [0.0298, 0.028], "angle_as_laid_between_film_shortest_in_plane_bond_and_face_shortest_repeat_degrees": 0.0, "k_mesh": [2, 2, 1], "electron_barrier_with_HSE06_edges_eV": -0.38, "ceramic_HSE06_gap_on_its_mesh_eV": 3.64, "barrier_range_over_the_middle_atoms_eV": 1.56, "barrier_definition": "The bulk's HSE06 conduction edge, lined up on the electrostatic potential at the slab's middle atoms, less the slab's r²SCAN+rVV10 Fermi level. The range is the span of those atoms' line-ups. That span is between single sites of a thin, relaxed slab, and isn't the mean's error. In 173 test designs the innermost atoms alone moved the mean by at most about 0.25 eV.", "bulk_HSE06_and_r2SCAN_edges_seconds_on_16_CPUs": 79, "crystals": ["SrSnO₃ is indexed in Pnma, with a = 5.713 Å, b = 8.066 Å, c = 5.703 Å, as DFT relaxed it. It started from the Crystallography Open Database's entry 9014162, which PET-MAD relaxed first."], "structure_relaxed_by_PET_MAD": {"cell_angstrom": [[11.406, 0.0, 0.0], [0.0, 11.426, 0.0], [0.0, 0.0, 35.765]], "elements": ["Sr", "Sr", "Sr", "Sr", "Sr", "Sr", "Sr", "Sr", "O", "O", "O", "O", "O", "O", "O", "O", "O", "O", "O", "O", "O", "O", "O", "O", "Sn", "Sn", "Sn", "Sn", "Sn", "Sn", "Sn", "Sn", "O", "O", "O", "O", "O", "O", "O", "O", "Sr", "Sr", "Sr", "Sr", "Sr", "Sr", "Sr", "Sr", "O", "O", "O", "O", "O", "O", "O", "O", "O", "O", "O", "O", "O", "O", "O", "O", "Sn", "Sn", "Sn", "Sn", "Sn", "Sn", "Sn", "Sn", "O", "O", "O", "O", "O", "O", "O", "O", "Sr", "Sr", "Sr", "Sr", "Sr", "Sr", "Sr", "Sr", "O", "O", "O", "O", "O", "O", "O", "O", "O", "O", "O", "O", "O", "O", "O", "O", "Sn", "Sn", "Sn", "Sn", "Sn", "Sn", "Sn", "Sn", "O", "O", "O", "O", "O", "O", "O", "O", "Sr", "Sr", "Sr", "Sr", "Sr", "Sr", "Sr", "Sr", "O", "O", "O", "O", "O", "O", "O", "O", "O", "O", "O", "O", "O", "O", "O", "O", "Sn", "Sn", "Sn", "Sn", "Sn", "Sn", "Sn", "Sn", "O", "O", "O", "O", "O", "O", "O", "O", "La", "La", "La", "La", "La", "La", "La", "La", "La", "La", "La", "La", "La", "La", "La", "La", "La", "La", "La", "La", "La", "La", "La", "La", "La", "La", "La", "La", "La", "La", "La", "La", "La", "La", "La", "La"], "positions_angstrom": [[2.941, 0.195, 5.661], [2.941, 5.908, 5.661], [8.644, 0.195, 5.661], [8.644, 5.908, 5.661], [11.314, 3.051, 5.661], [11.314, 8.764, 5.661], [5.611, 3.051, 5.661], [5.611, 8.764, 5.661], [3.144, 2.762, 5.5], [3.144, 8.476, 5.5], [8.847, 2.762, 5.5], [8.847, 8.476, 5.5], [5.408, 5.619, 5.5], [5.408, 11.332, 5.5], [11.111, 5.619, 5.5], [11.111, 11.332, 5.5], [1.687, 4.556, 7.308], [1.687, 10.269, 7.308], [7.39, 4.556, 7.308], [7.39, 10.269, 7.308], [1.162, 1.699, 7.308], [1.162, 7.413, 7.308], [6.865, 1.699, 7.308], [6.865, 7.413, 7.308], [2.841, 2.872, 7.51], [2.841, 8.585, 7.51], [8.544, 2.872, 7.51], [8.544, 8.585, 7.51], [0.008, 0.015, 7.51], [0.008, 5.728, 7.51], [5.711, 0.015, 7.51], [5.711, 5.728, 7.51], [4.032, 1.195, 7.791], [4.032, 6.908, 7.791], [9.735, 1.195, 7.791], [9.735, 6.908, 7.791], [4.521, 4.052, 7.792], [4.521, 9.765, 7.792], [10.224, 4.052, 7.792], [10.224, 9.765, 7.792], [2.874, 5.556, 9.565], [2.874, 11.269, 9.565], [8.578, 5.556, 9.565], [8.578, 11.269, 9.565], [5.68, 2.699, 9.565], [5.68, 8.412, 9.565], [11.383, 2.699, 9.565], [11.383, 8.412, 9.565], [2.492, 2.936, 9.552], [2.492, 8.65, 9.552], [8.195, 2.936, 9.552], [8.195, 8.65, 9.552], [0.359, 0.08, 9.552], [0.359, 5.793, 9.552], [6.062, 0.08, 9.552], [6.062, 5.793, 9.552], [4.472, 4.092, 11.308], [4.472, 9.806, 11.308], [10.175, 4.092, 11.308], [10.175, 9.806, 11.308], [4.083, 1.236, 11.308], [4.083, 6.949, 11.308], [9.786, 1.236, 11.308], [9.786, 6.949, 11.308], [0.0, 0.0, 11.568], [0.0, 5.713, 11.568], [5.703, 0.0, 11.568], [5.703, 5.713, 11.568], [2.852, 2.857, 11.568], [2.852, 8.57, 11.568], [8.555, 2.857, 11.568], [8.555, 8.57, 11.568], [1.236, 1.616, 11.854], [1.236, 7.33, 11.854], [6.94, 1.616, 11.854], [6.94, 7.33, 11.854], [1.615, 4.473, 11.854], [1.615, 10.186, 11.854], [7.318, 4.473, 11.854], [7.318, 10.186, 11.854], [2.824, 0.158, 13.522], [2.835, 5.84, 13.552], [8.512, 0.139, 13.523], [8.504, 5.83, 13.572], [0.019, 3.026, 13.512], [0.036, 8.683, 13.547], [5.74, 3.006, 13.526], [5.743, 8.68, 13.564], [3.24, 2.897, 13.611], [3.209, 8.494, 13.642], [8.895, 2.893, 13.614], [8.914, 8.471, 13.656], [5.377, 5.649, 13.659], [5.332, 11.302, 13.615], [11.044, 5.717, 13.65], [11.009, 11.272, 13.589], [1.482, 4.413, 15.482], [1.64, 10.208, 15.456], [7.181, 4.368, 15.591], [7.293, 10.138, 15.471], [1.278, 1.592, 15.237], [1.325, 7.304, 15.553], [7.005, 1.536, 15.338], [7.036, 7.25, 15.537], [2.838, 2.874, 15.599], [2.895, 8.624, 15.657], [8.543, 2.86, 15.61], [8.603, 8.574, 15.672], [11.407, 0.012, 15.548], [11.374, 5.762, 15.66], [5.68, 0.004, 15.609], [5.676, 5.72, 15.684], [4.161, 1.346, 15.87], [4.209, 7.091, 15.952], [9.889, 1.356, 15.811], [9.88, 7.056, 16.087], [4.293, 4.248, 16.04], [4.44, 9.893, 16.013], [9.986, 4.27, 15.969], [10.159, 9.868, 16.003], [2.804, 5.821, 17.502], [2.825, 11.409, 17.503], [8.569, 5.689, 17.709], [8.504, 11.373, 17.346], [5.734, 2.78, 17.445], [5.75, 8.412, 17.586], [11.367, 2.872, 17.356], [11.467, 8.406, 17.706], [2.393, 2.659, 17.644], [2.672, 8.658, 17.853], [8.227, 2.579, 17.717], [8.284, 8.626, 17.838], [0.327, 0.212, 17.572], [0.344, 5.784, 17.803], [5.955, 0.168, 17.714], [5.952, 5.778, 17.884], [4.585, 2.581, 19.558], [5.934, 9.376, 19.768], [9.965, 4.138, 19.263], [10.624, 9.702, 19.639], [4.061, 1.432, 22.919], [4.232, 7.188, 20.263], [8.106, -0.338, 19.736], [9.885, 6.922, 19.854], [-0.124, 11.669, 19.548], [0.066, 5.477, 19.85], [6.02, 11.39, 19.77], [5.512, 5.447, 19.93], [2.582, 2.791, 19.688], [3.063, 8.981, 19.942], [8.729, 2.564, 19.728], [8.587, 8.851, 19.875], [1.795, -0.356, 19.918], [1.455, 7.667, 20.33], [7.248, 1.511, 22.946], [7.044, 6.722, 20.571], [2.571, 4.826, 19.649], [-0.19, 10.91, 22.462], [7.332, 4.016, 20.269], [7.148, 10.074, 22.981], [11.326, 8.668, 21.678], [14.127, 5.934, 21.606], [13.498, 11.923, 22.045], [8.216, 9.49, 25.008], [8.724, 5.512, 21.439], [8.845, 11.513, 21.943], [17.331, 8.343, 21.831], [17.044, 4.917, 24.406], [17.065, 14.118, 21.563], [14.316, 9.549, 24.993], [14.651, 6.548, 25.108], [14.728, 2.671, 24.875], [11.294, 11.106, 24.814], [11.315, 7.037, 25.088], [11.509, 3.803, 24.494], [5.574, 11.491, 23.957], [8.116, 6.308, 25.294], [8.008, 2.516, 24.878], [13.25, 8.495, 27.65], [13.25, 4.686, 27.65], [13.25, 12.304, 27.65], [9.448, 8.495, 27.65], [9.448, 4.686, 27.65], [9.448, 12.304, 27.65], [17.052, 8.495, 27.65], [17.052, 4.686, 27.65], [17.052, 12.304, 27.65], [15.151, 10.399, 30.265], [15.151, 6.59, 30.265], [15.151, 2.782, 30.265], [11.349, 10.399, 30.265], [11.349, 6.59, 30.265], [11.349, 2.782, 30.265], [7.546, 10.399, 30.265], [7.546, 6.59, 30.265], [7.546, 2.782, 30.265]]}, "structure_relaxed_by_DFT": {"cell_angstrom": [[11.406, 0.0, 0.0], [0.0, 11.426, 0.0], [0.0, 0.0, 35.765]], "elements": ["Sr", "Sr", "Sr", "Sr", "Sr", "Sr", "Sr", "Sr", "O", "O", "O", "O", "O", "O", "O", "O", "O", "O", "O", "O", "O", "O", "O", "O", "Sn", "Sn", "Sn", "Sn", "Sn", "Sn", "Sn", "Sn", "O", "O", "O", "O", "O", "O", "O", "O", "Sr", "Sr", "Sr", "Sr", "Sr", "Sr", "Sr", "Sr", "O", "O", "O", "O", "O", "O", "O", "O", "O", "O", "O", "O", "O", "O", "O", "O", "Sn", "Sn", "Sn", "Sn", "Sn", "Sn", "Sn", "Sn", "O", "O", "O", "O", "O", "O", "O", "O", "Sr", "Sr", "Sr", "Sr", "Sr", "Sr", "Sr", "Sr", "O", "O", "O", "O", "O", "O", "O", "O", "O", "O", "O", "O", "O", "O", "O", "O", "Sn", "Sn", "Sn", "Sn", "Sn", "Sn", "Sn", "Sn", "O", "O", "O", "O", "O", "O", "O", "O", "Sr", "Sr", "Sr", "Sr", "Sr", "Sr", "Sr", "Sr", "O", "O", "O", "O", "O", "O", "O", "O", "O", "O", "O", "O", "O", "O", "O", "O", "Sn", "Sn", "Sn", "Sn", "Sn", "Sn", "Sn", "Sn", "O", "O", "O", "O", "O", "O", "O", "O", "La", "La", "La", "La", "La", "La", "La", "La", "La", "La", "La", "La", "La", "La", "La", "La", "La", "La", "La", "La", "La", "La", "La", "La", "La", "La", "La", "La", "La", "La", "La", "La", "La", "La", "La", "La"], "positions_angstrom": [[2.941, 0.195, 5.661], [2.941, 5.908, 5.661], [8.644, 0.195, 5.661], [8.644, 5.908, 5.661], [11.314, 3.051, 5.661], [11.314, 8.764, 5.661], [5.611, 3.051, 5.661], [5.611, 8.764, 5.661], [3.144, 2.762, 5.5], [3.144, 8.476, 5.5], [8.847, 2.762, 5.5], [8.847, 8.476, 5.5], [5.408, 5.619, 5.5], [5.408, 11.332, 5.5], [11.111, 5.619, 5.5], [11.111, 11.332, 5.5], [1.687, 4.556, 7.308], [1.687, 10.269, 7.308], [7.39, 4.556, 7.308], [7.39, 10.269, 7.308], [1.162, 1.699, 7.308], [1.162, 7.413, 7.308], [6.865, 1.699, 7.308], [6.865, 7.413, 7.308], [2.841, 2.872, 7.51], [2.841, 8.585, 7.51], [8.544, 2.872, 7.51], [8.544, 8.585, 7.51], [0.008, 0.015, 7.51], [0.008, 5.728, 7.51], [5.711, 0.015, 7.51], [5.711, 5.728, 7.51], [4.032, 1.195, 7.791], [4.032, 6.908, 7.791], [9.735, 1.195, 7.791], [9.735, 6.908, 7.791], [4.521, 4.052, 7.792], [4.521, 9.765, 7.792], [10.224, 4.052, 7.792], [10.224, 9.765, 7.792], [2.874, 5.556, 9.565], [2.874, 11.269, 9.565], [8.578, 5.556, 9.565], [8.578, 11.269, 9.565], [5.68, 2.699, 9.565], [5.68, 8.412, 9.565], [11.383, 2.699, 9.565], [11.383, 8.412, 9.565], [2.492, 2.936, 9.552], [2.492, 8.65, 9.552], [8.195, 2.936, 9.552], [8.195, 8.65, 9.552], [0.359, 0.08, 9.552], [0.359, 5.793, 9.552], [6.062, 0.08, 9.552], [6.062, 5.793, 9.552], [4.472, 4.092, 11.308], [4.472, 9.806, 11.308], [10.175, 4.092, 11.308], [10.175, 9.806, 11.308], [4.083, 1.236, 11.308], [4.083, 6.949, 11.308], [9.786, 1.236, 11.308], [9.786, 6.949, 11.308], [0.0, 0.0, 11.568], [0.0, 5.713, 11.568], [5.703, 0.0, 11.568], [5.703, 5.713, 11.568], [2.852, 2.857, 11.568], [2.852, 8.57, 11.568], [8.555, 2.857, 11.568], [8.555, 8.57, 11.568], [1.236, 1.616, 11.854], [1.236, 7.33, 11.854], [6.94, 1.616, 11.854], [6.94, 7.33, 11.854], [1.615, 4.473, 11.854], [1.615, 10.186, 11.854], [7.318, 4.473, 11.854], [7.318, 10.186, 11.854], [2.821, 0.115, 13.591], [2.844, 5.873, 13.574], [8.508, 0.149, 13.581], [8.518, 5.884, 13.563], [-0.012, 2.997, 13.537], [0.029, 8.746, 13.571], [5.751, 3.012, 13.571], [5.742, 8.697, 13.63], [3.245, 2.746, 13.586], [3.217, 8.575, 13.591], [8.891, 2.752, 13.613], [8.916, 8.51, 13.61], [5.356, 5.662, 13.581], [5.34, 11.349, 13.612], [11.009, 5.611, 13.575], [11.032, 11.372, 13.612], [1.601, 4.447, 15.356], [1.603, 10.2, 15.448], [7.305, 4.502, 15.248], [7.34, 10.193, 15.394], [1.171, 1.678, 15.326], [1.257, 7.313, 15.264], [6.901, 1.595, 15.432], [6.976, 7.331, 15.465], [2.858, 2.823, 15.577], [2.886, 8.565, 15.61], [8.495, 2.904, 15.637], [8.585, 8.573, 15.644], [11.399, 0.041, 15.641], [11.404, 5.725, 15.562], [5.647, -0.033, 15.644], [5.714, 5.703, 15.606], [3.982, 1.147, 15.941], [4.09, 6.901, 15.732], [9.777, 1.315, 15.973], [9.838, 6.983, 15.886], [4.47, 4.059, 15.847], [4.539, 9.733, 15.91], [10.115, 4.153, 15.897], [10.172, 9.862, 15.909], [2.926, 5.652, 17.486], [2.886, 11.076, 17.822], [8.526, 5.738, 17.652], [8.394, 11.261, 17.421], [5.503, 2.626, 17.594], [5.512, 8.319, 17.843], [11.514, 2.862, 17.387], [11.589, 8.426, 17.461], [2.539, 2.938, 17.63], [2.679, 8.501, 17.61], [7.914, 3.166, 17.629], [8.456, 8.59, 17.738], [0.378, 0.186, 17.695], [0.431, 5.777, 17.593], [5.922, 0.046, 17.734], [5.898, 5.798, 17.671], [4.427, 1.889, 19.702], [6.721, 9.315, 19.76], [9.898, 4.332, 19.366], [11.088, 9.424, 19.56], [3.752, 1.541, 22.958], [4.851, 6.983, 20.119], [8.998, -0.445, 19.774], [10.385, 6.438, 22.86], [-0.215, 11.46, 19.679], [0.095, 5.698, 19.662], [5.643, 11.162, 19.926], [5.918, 5.222, 19.742], [2.586, 2.846, 19.705], [3.376, 9.626, 21.411], [8.993, 2.466, 19.278], [8.838, 8.86, 19.753], [2.018, -0.471, 20.406], [2.07, 8.047, 21.08], [6.771, 1.383, 23.29], [7.674, 6.391, 20.077], [3.626, 4.606, 19.649], [-0.616, 10.621, 22.713], [8.085, 2.719, 21.096], [7.259, 9.963, 22.965], [11.322, 8.447, 21.707], [14.485, 6.068, 21.332], [12.984, 12.224, 22.223], [7.581, 9.339, 25.187], [8.904, 5.074, 21.549], [8.614, 11.698, 22.073], [17.853, 8.0, 21.629], [17.067, 5.866, 24.06], [17.019, 14.043, 21.614], [14.566, 8.884, 24.792], [14.756, 5.802, 25.877], [14.628, 2.483, 25.06], [11.164, 10.275, 24.944], [11.674, 5.802, 24.535], [11.013, 2.343, 25.597], [5.184, 11.148, 23.629], [8.325, 6.086, 25.193], [7.462, 2.381, 25.227], [13.013, 7.814, 27.764], [13.013, 4.005, 27.764], [13.013, 11.622, 27.764], [9.211, 7.814, 27.764], [9.211, 4.005, 27.764], [9.211, 11.622, 27.764], [16.815, 7.814, 27.764], [16.815, 4.005, 27.764], [16.815, 11.622, 27.764], [14.914, 9.718, 30.379], [14.914, 5.909, 30.379], [14.914, 2.1, 30.379], [11.112, 9.718, 30.379], [11.112, 5.909, 30.379], [11.112, 2.1, 30.379], [7.31, 9.718, 30.379], [7.31, 5.909, 30.379], [7.31, 2.1, 30.379]]}, "work_of_adhesion_is_capped": "The calculated work to part is larger than the metal's own work of cohesion, so the work of adhesion is the latter. The work to part is the interface's, and a margin of under about 0.1 J/m² doesn't settle which would break first.", "notes_on_the_results": {"known_limit": "The work to part is the strained film's, while the metal's surface energy is the unstrained one. The contact angle, the cap on the work of adhesion and any interface energy therefore mix the two, and may be biased where the strain changes the film's area by over 5%, as it does in this cell. The size of that bias wasn't calculated. The size of a negative barrier is unsure. Such a value says only that this method finds no barrier, with r²SCAN+rVV10's Fermi level above even HSE06's bulk conduction edge. Electrons can then enter the ceramic and bend its bands over 1 to 3 nm, so the value depends on the depth at which it's read, which here is the middle of a thin slab. On TiO₂ and titanates, and less so on NaTaO₃ and WO₃, a negative value may come more from the line-up than from bending, as it depends on which atoms place the edge. Which atoms place the edge correctly wasn't established.", "warnings": ["This interface has reacted: the film has pulled 5 O out of place, breaking each one's shortest bond to the ceramic. So these works are not those of an intact interface.", "The first layer's atoms have moved sideways against one another by 1.4 Å in rms, so that layer has turned or rearranged under the rest of the film, and the results are for that structure. In PET-MAD this placing takes 4.32 J/m² to part, against a median of 4.14 for all 16.", "The ceramic's top, from which the height is taken, is at its highest O, and 3.42 Å above the bare face's. Of the atoms in its outer 1 Å, 14 of 16 O have risen by 0.14 to 3.54 Å, 4 of 8 Sn have risen by 0.13 to 1.80 Å, 1 of 16 O has sunk by 0.22 Å and 1 of 8 Sn has sunk by 0.33 Å. The rest have kept their heights within 0.1 Å.", "Relaxed from where they part, the two sides would give 5.46 J/m². The work to part is less, since a side lies lower when it's relaxed as it was first made.", "In every placing that PET-MAD tried, some atom left its layer, so this interface is not abrupt.", "By PET-MAD's energies of known phases, these two would react, by 1.09 eV an atom. This is their contact before any new phase has grown."]}, "run_times": ["search of a film's placings with PET-MAD (196 atoms): 431 s on 16 vCPUs (AMD EPYC).", "r²SCAN+rVV10 relaxation of a slab, 11 runs (36 to 196 atoms): 137 to 5,063 s each on 16 vCPUs (AMD EPYC, Intel Xeon).", "r²SCAN+rVV10 levels of a slab (196 atoms): 161 s on 16 vCPUs (Intel Xeon)."]}